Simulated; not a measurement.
{"series": "interstitial H in a stack of Si₀.₅Ge₀.₅ on Si(001), by its depth at interface 1, the (001) interface of Si₀.₅Ge₀.₅ under Si", "what_changes": "its depth, and with it the local bonds and strain, and the potential of any built-in field, which in a glass is an accident of this small cell", "about": "These values are gathered from the members' own records, and the series may have further members that aren't given here. A pair of members is compared in the methods that have both. The methods disagree on it if two put it in opposite orders, each by more than any stated margin, and it's otherwise too close to tell if one is within that margin. Signs are counted likewise. A percentage is null where the mean size is within the margin. Agreement between methods doesn't show that they're right.", "quantities": [{"quantity": "the formation energy of charge +1, in eV, with atoms exchanged with their elements and the Fermi level at the valence edge of Si₀.₅Ge₀.₅", "methods_and_checks": ["Plane-wave PAW DFT, with waves that fade out about a cutoff of 510 eV and end at 561, the one k-point (¼, ¼, ¼) and 0.01 eV of Gaussian smearing. The meta-GGA r²SCAN and the screened hybrid HSE06 each relaxed all the atoms, at a fixed lattice. Each cell is a periodic stack of 200 to 350 atoms or so, and a charge's images are corrected for in a model of layered dielectrics. Each charge has the lowest form that a search found near that site with the charge kept at the defect. Where a level lies outside the stack's gap, one of its charges is only metastable, and may lie several eV over a form that gives its carrier to the bands. A layer's band edges are calculated apart, in the same functional on a k-mesh, and lined up by the potential at its inner atoms. They are the bulk material's, and lack a thin layer's confinement, though a monolayer's are those of the lone sheet. A crystal's have r²SCAN's shift from spin–orbit coupling, which nothing else has, and a glass's lie in the tails of its bands. Against 10 measured levels of dangling bonds at Si and SiC under SiO₂, HSE06 was 0.58 eV off on average (28% of the gap). That failed our check, as it did no better between like cases than predicting no change. On Si its +1/0 levels were on average 0.31 eV too low (28%), and its 0/−1 levels 0.13 eV too high (12%). On SiC those of a C adatom over a second-layer C, which may not be the measured centre, were 2.01 eV too high (62%). Against 46 measured levels of main-group defects in bulk crystals, placed in the middle of such stacks' channels, HSE06 gave a value for 43, and was 0.13 eV off on average (7% of the gap). That missed our marks, but beat predicting no change between like cases. Against 24 measured levels of transition metals placed likewise, HSE06 was 0.18 eV off on average (13% of the gap). That passed our check. Against 7 measured valence offsets of heterojunctions, HSE06 was 0.12 eV off on average (23% of their size). That missed our marks, but beat predicting no change between like cases. HSE06's isotropic hyperfine couplings were a median of 22% from 9 measured ones. That missed our marks, but beat predicting no change between like cases."], "members": [{"member": "8.2 Å into the Si₀.₅Ge₀.₅ from interface 2, the (001) interface of Si under Si₀.₅Ge₀.₅ (started beside Ge64)", "note": "In charge 0 the atoms ended in different forms in HSE06 and r²SCAN, so part of their difference is one of structure.", "HSE06": 1.33, "HISS": 1.2, "r²SCAN": 1.5}, {"member": "4.2 Å into the Si₀.₅Ge₀.₅ from interface 1, the (001) interface of Si₀.₅Ge₀.₅ under Si (started beside Ge99)", "HSE06": 1.33, "HISS": 1.18, "r²SCAN": 1.5}, {"member": "0.0 Å into the Si₀.₅Ge₀.₅ from interface 1, the (001) interface of Si₀.₅Ge₀.₅ under Si (started beside Ge111)", "HSE06": 1.36, "HISS": 1.23, "r²SCAN": 1.53}, {"member": "1.4 Å into the Si from interface 1, the (001) interface of Si₀.₅Ge₀.₅ under Si (started beside Si123)", "HSE06": 1.36, "HISS": 1.21, "r²SCAN": 1.53}, {"member": "4.0 Å into the Si from interface 1, the (001) interface of Si₀.₅Ge₀.₅ under Si (started beside Si143)", "HSE06": 1.38, "HISS": 1.22, "r²SCAN": 1.54}, {"member": "6.8 Å into the Si from interface 1, the (001) interface of Si₀.₅Ge₀.₅ under Si (started beside Si178)", "HSE06": 1.39, "HISS": 1.23, "r²SCAN": 1.55}], "agreement": {"margin": 0.05, "all methods": {"on_each_member's_sign": {"agree": 6, "disagree": 0}, "on_each_pair's_order": {"agree": 0, "disagree": 0, "too_close_to_tell": 15}}, "HISS against HSE06": {"on_each_member's_sign": {"agree": 6, "disagree": 0}, "on_each_pair's_order": {"agree": 0, "disagree": 0, "too_close_to_tell": 15}, "mean_difference": -0.147, "mean_absolute_difference_as_percent_of_the_mean_size": 10.8, "mean_absolute_difference_in_changes_between_members_as_percent_of_their_mean_size": null}, "r²SCAN against HSE06": {"on_each_member's_sign": {"agree": 6, "disagree": 0}, "on_each_pair's_order": {"agree": 0, "disagree": 0, "too_close_to_tell": 15}, "mean_difference": 0.167, "mean_absolute_difference_as_percent_of_the_mean_size": 12.3, "mean_absolute_difference_in_changes_between_members_as_percent_of_their_mean_size": null}}}, {"quantity": "the level +1/0, in eV over the valence edge of Si₀.₅Ge₀.₅", "methods_and_checks": ["Plane-wave PAW DFT, with waves that fade out about a cutoff of 510 eV and end at 561, the one k-point (¼, ¼, ¼) and 0.01 eV of Gaussian smearing. The meta-GGA r²SCAN and the screened hybrid HSE06 each relaxed all the atoms, at a fixed lattice. Each cell is a periodic stack of 200 to 350 atoms or so, and a charge's images are corrected for in a model of layered dielectrics. Each charge has the lowest form that a search found near that site with the charge kept at the defect. Where a level lies outside the stack's gap, one of its charges is only metastable, and may lie several eV over a form that gives its carrier to the bands. A layer's band edges are calculated apart, in the same functional on a k-mesh, and lined up by the potential at its inner atoms. They are the bulk material's, and lack a thin layer's confinement, though a monolayer's are those of the lone sheet. A crystal's have r²SCAN's shift from spin–orbit coupling, which nothing else has, and a glass's lie in the tails of its bands. Against 10 measured levels of dangling bonds at Si and SiC under SiO₂, HSE06 was 0.58 eV off on average (28% of the gap). That failed our check, as it did no better between like cases than predicting no change. On Si its +1/0 levels were on average 0.31 eV too low (28%), and its 0/−1 levels 0.13 eV too high (12%). On SiC those of a C adatom over a second-layer C, which may not be the measured centre, were 2.01 eV too high (62%). Against 46 measured levels of main-group defects in bulk crystals, placed in the middle of such stacks' channels, HSE06 gave a value for 43, and was 0.13 eV off on average (7% of the gap). That missed our marks, but beat predicting no change between like cases. Against 24 measured levels of transition metals placed likewise, HSE06 was 0.18 eV off on average (13% of the gap). That passed our check. Against 7 measured valence offsets of heterojunctions, HSE06 was 0.12 eV off on average (23% of their size). That missed our marks, but beat predicting no change between like cases. HSE06's isotropic hyperfine couplings were a median of 22% from 9 measured ones. That missed our marks, but beat predicting no change between like cases."], "members": [{"member": "in charge +1, 8.2 Å into the Si₀.₅Ge₀.₅ from interface 2, the (001) interface of Si under Si₀.₅Ge₀.₅; in charge 0, 8.1 Å into the Si₀.₅Ge₀.₅ from interface 1, the (001) interface of Si₀.₅Ge₀.₅ under Si (started beside Ge64)", "note": "In HSE06 these two charges are never the lowest together. In charge 0 the atoms ended in different forms in HSE06 and r²SCAN, so part of their difference is one of structure.", "HSE06": 0.56, "HISS": 0.86, "TASK": 0.45, "r²SCAN": 0.3}, {"member": "in charge +1, 4.2 Å into the Si₀.₅Ge₀.₅ from interface 1, the (001) interface of Si₀.₅Ge₀.₅ under Si; in charge 0, 4.2 Å into the Si₀.₅Ge₀.₅ from interface 1, the (001) interface of Si₀.₅Ge₀.₅ under Si (started beside Ge99)", "note": "In HSE06 these two charges are never the lowest together.", "HSE06": 0.46, "HISS": 0.68, "TASK": 0.3, "r²SCAN": 0.18}, {"member": "in charge +1, 0.0 Å into the Si₀.₅Ge₀.₅ from interface 1, the (001) interface of Si₀.₅Ge₀.₅ under Si; in charge 0, 1.4 Å into the Si₀.₅Ge₀.₅ from interface 1, the (001) interface of Si₀.₅Ge₀.₅ under Si (started beside Ge111)", "note": "In HSE06 these two charges are never the lowest together.", "HSE06": 0.47, "HISS": 0.69, "TASK": 0.32, "r²SCAN": 0.19}, {"member": "in charge +1, 1.4 Å into the Si from interface 1, the (001) interface of Si₀.₅Ge₀.₅ under Si; in charge 0, 1.4 Å into the Si from interface 1, the (001) interface of Si₀.₅Ge₀.₅ under Si (started beside Si123)", "note": "In HSE06 these two charges are never the lowest together.", "HSE06": 0.46, "HISS": 0.68, "TASK": 0.3, "r²SCAN": 0.18}, {"member": "in charge +1, 4.0 Å into the Si from interface 1, the (001) interface of Si₀.₅Ge₀.₅ under Si; in charge 0, 4.1 Å into the Si from interface 1, the (001) interface of Si₀.₅Ge₀.₅ under Si (started beside Si143)", "note": "In HSE06 these two charges are never the lowest together.", "HSE06": 0.41, "HISS": 0.64, "TASK": 0.25, "r²SCAN": 0.13}, {"member": "in charge +1, 6.8 Å into the Si from interface 1, the (001) interface of Si₀.₅Ge₀.₅ under Si; in charge 0, 6.8 Å into the Si from interface 1, the (001) interface of Si₀.₅Ge₀.₅ under Si (started beside Si178)", "note": "In HSE06 these two charges are never the lowest together.", "HSE06": 0.41, "HISS": 0.64, "TASK": 0.25, "r²SCAN": 0.12}], "agreement": {"margin": 0.05, "HISS against HSE06": {"on_each_member's_sign": {"agree": 6, "disagree": 0}, "on_each_pair's_order": {"agree": 5, "disagree": 0, "too_close_to_tell": 10}, "mean_difference": 0.237, "mean_absolute_difference_as_percent_of_the_mean_size": 51.3, "mean_absolute_difference_in_changes_between_members_as_percent_of_their_mean_size": 47.3}, "TASK against HSE06": {"on_each_member's_sign": {"agree": 6, "disagree": 0}, "on_each_pair's_order": {"agree": 7, "disagree": 0, "too_close_to_tell": 8}, "mean_difference": -0.15, "mean_absolute_difference_as_percent_of_the_mean_size": 32.5, "mean_absolute_difference_in_changes_between_members_as_percent_of_their_mean_size": 30.1}, "r²SCAN against HSE06": {"on_each_member's_sign": {"agree": 6, "disagree": 0}, "on_each_pair's_order": {"agree": 7, "disagree": 0, "too_close_to_tell": 8}, "mean_difference": -0.278, "mean_absolute_difference_as_percent_of_the_mean_size": 60.3, "mean_absolute_difference_in_changes_between_members_as_percent_of_their_mean_size": 16.1}}}, {"quantity": "the level +1/−1, in eV over the valence edge of Si₀.₅Ge₀.₅", "methods_and_checks": ["Plane-wave PAW DFT, with waves that fade out about a cutoff of 510 eV and end at 561, the one k-point (¼, ¼, ¼) and 0.01 eV of Gaussian smearing. The meta-GGA r²SCAN and the screened hybrid HSE06 each relaxed all the atoms, at a fixed lattice. Each cell is a periodic stack of 200 to 350 atoms or so, and a charge's images are corrected for in a model of layered dielectrics. Each charge has the lowest form that a search found near that site with the charge kept at the defect. Where a level lies outside the stack's gap, one of its charges is only metastable, and may lie several eV over a form that gives its carrier to the bands. A layer's band edges are calculated apart, in the same functional on a k-mesh, and lined up by the potential at its inner atoms. They are the bulk material's, and lack a thin layer's confinement, though a monolayer's are those of the lone sheet. A crystal's have r²SCAN's shift from spin–orbit coupling, which nothing else has, and a glass's lie in the tails of its bands. Against 10 measured levels of dangling bonds at Si and SiC under SiO₂, HSE06 was 0.58 eV off on average (28% of the gap). That failed our check, as it did no better between like cases than predicting no change. On Si its +1/0 levels were on average 0.31 eV too low (28%), and its 0/−1 levels 0.13 eV too high (12%). On SiC those of a C adatom over a second-layer C, which may not be the measured centre, were 2.01 eV too high (62%). Against 46 measured levels of main-group defects in bulk crystals, placed in the middle of such stacks' channels, HSE06 gave a value for 43, and was 0.13 eV off on average (7% of the gap). That missed our marks, but beat predicting no change between like cases. Against 24 measured levels of transition metals placed likewise, HSE06 was 0.18 eV off on average (13% of the gap). That passed our check. Against 7 measured valence offsets of heterojunctions, HSE06 was 0.12 eV off on average (23% of their size). That missed our marks, but beat predicting no change between like cases. HSE06's isotropic hyperfine couplings were a median of 22% from 9 measured ones. That missed our marks, but beat predicting no change between like cases."], "members": [{"member": "in charge +1, 8.2 Å into the Si₀.₅Ge₀.₅ from interface 2, the (001) interface of Si under Si₀.₅Ge₀.₅; in charge −1, 7.9 Å into the Si₀.₅Ge₀.₅ from interface 1, the (001) interface of Si₀.₅Ge₀.₅ under Si (started beside Ge64)", "note": "In charge 0 the atoms ended in different forms in HSE06 and r²SCAN, so part of their difference is one of structure.", "HSE06": 0.26, "HISS": 0.48, "TASK": 0.15, "r²SCAN": 0.06}, {"member": "in charge +1, 4.2 Å into the Si₀.₅Ge₀.₅ from interface 1, the (001) interface of Si₀.₅Ge₀.₅ under Si; in charge −1, 5.1 Å into the Si₀.₅Ge₀.₅ from interface 1, the (001) interface of Si₀.₅Ge₀.₅ under Si (started beside Ge99)", "HSE06": 0.25, "HISS": 0.49, "TASK": 0.14, "r²SCAN": 0.05}, {"member": "in charge +1, 0.0 Å into the Si₀.₅Ge₀.₅ from interface 1, the (001) interface of Si₀.₅Ge₀.₅ under Si; in charge −1, 0.9 Å into the Si₀.₅Ge₀.₅ from interface 1, the (001) interface of Si₀.₅Ge₀.₅ under Si (started beside Ge111)", "HSE06": 0.21, "HISS": 0.43, "TASK": 0.11, "r²SCAN": 0.01}, {"member": "in charge +1, 1.4 Å into the Si from interface 1, the (001) interface of Si₀.₅Ge₀.₅ under Si; in charge −1, 1.9 Å into the Si from interface 1, the (001) interface of Si₀.₅Ge₀.₅ under Si (started beside Si123)", "HSE06": 0.21, "HISS": 0.44, "TASK": 0.1, "r²SCAN": 0.01}, {"member": "in charge +1, 4.0 Å into the Si from interface 1, the (001) interface of Si₀.₅Ge₀.₅ under Si; in charge −1, 3.6 Å into the Si from interface 1, the (001) interface of Si₀.₅Ge₀.₅ under Si (started beside Si143)", "HSE06": 0.27, "HISS": 0.51, "TASK": 0.17, "r²SCAN": 0.07}, {"member": "in charge +1, 6.8 Å into the Si from interface 1, the (001) interface of Si₀.₅Ge₀.₅ under Si; in charge −1, 7.3 Å into the Si from interface 1, the (001) interface of Si₀.₅Ge₀.₅ under Si (started beside Si178)", "HSE06": 0.26, "HISS": 0.5, "TASK": 0.17, "r²SCAN": 0.07}], "agreement": {"margin": 0.05, "HISS against HSE06": {"on_each_member's_sign": {"agree": 6, "disagree": 0}, "on_each_pair's_order": {"agree": 2, "disagree": 0, "too_close_to_tell": 13}, "mean_difference": 0.232, "mean_absolute_difference_as_percent_of_the_mean_size": 95.2, "mean_absolute_difference_in_changes_between_members_as_percent_of_their_mean_size": null}, "TASK against HSE06": {"on_each_member's_sign": {"agree": 6, "disagree": 0}, "on_each_pair's_order": {"agree": 2, "disagree": 0, "too_close_to_tell": 13}, "mean_difference": -0.103, "mean_absolute_difference_as_percent_of_the_mean_size": 42.5, "mean_absolute_difference_in_changes_between_members_as_percent_of_their_mean_size": null}, "r²SCAN against HSE06": {"on_each_member's_sign": {"agree": 3, "disagree": 0, "too_close_to_tell": 3}, "on_each_pair's_order": {"agree": 2, "disagree": 0, "too_close_to_tell": 13}, "mean_difference": -0.198, "mean_absolute_difference_as_percent_of_the_mean_size": 81.5, "mean_absolute_difference_in_changes_between_members_as_percent_of_their_mean_size": null}}}, {"quantity": "the formation energy of charge 0, in eV, with atoms exchanged with their elements", "methods_and_checks": ["Plane-wave PAW DFT, with waves that fade out about a cutoff of 510 eV and end at 561, the one k-point (¼, ¼, ¼) and 0.01 eV of Gaussian smearing. The meta-GGA r²SCAN and the screened hybrid HSE06 each relaxed all the atoms, at a fixed lattice. Each cell is a periodic stack of 200 to 350 atoms or so, and a charge's images are corrected for in a model of layered dielectrics. Each charge has the lowest form that a search found near that site with the charge kept at the defect. Where a level lies outside the stack's gap, one of its charges is only metastable, and may lie several eV over a form that gives its carrier to the bands. A layer's band edges are calculated apart, in the same functional on a k-mesh, and lined up by the potential at its inner atoms. They are the bulk material's, and lack a thin layer's confinement, though a monolayer's are those of the lone sheet. A crystal's have r²SCAN's shift from spin–orbit coupling, which nothing else has, and a glass's lie in the tails of its bands. Against 10 measured levels of dangling bonds at Si and SiC under SiO₂, HSE06 was 0.58 eV off on average (28% of the gap). That failed our check, as it did no better between like cases than predicting no change. On Si its +1/0 levels were on average 0.31 eV too low (28%), and its 0/−1 levels 0.13 eV too high (12%). On SiC those of a C adatom over a second-layer C, which may not be the measured centre, were 2.01 eV too high (62%). Against 46 measured levels of main-group defects in bulk crystals, placed in the middle of such stacks' channels, HSE06 gave a value for 43, and was 0.13 eV off on average (7% of the gap). That missed our marks, but beat predicting no change between like cases. Against 24 measured levels of transition metals placed likewise, HSE06 was 0.18 eV off on average (13% of the gap). That passed our check. Against 7 measured valence offsets of heterojunctions, HSE06 was 0.12 eV off on average (23% of their size). That missed our marks, but beat predicting no change between like cases. HSE06's isotropic hyperfine couplings were a median of 22% from 9 measured ones. That missed our marks, but beat predicting no change between like cases."], "members": [{"member": "8.1 Å into the Si₀.₅Ge₀.₅ from interface 1, the (001) interface of Si₀.₅Ge₀.₅ under Si (started beside Ge64)", "note": "In charge 0 the atoms ended in different forms in HSE06 and r²SCAN, so part of their difference is one of structure.", "HSE06": 1.89, "HISS": 2.05, "r²SCAN": 1.81}, {"member": "4.2 Å into the Si₀.₅Ge₀.₅ from interface 1, the (001) interface of Si₀.₅Ge₀.₅ under Si (started beside Ge99)", "HSE06": 1.79, "HISS": 1.86, "r²SCAN": 1.68}, {"member": "1.4 Å into the Si₀.₅Ge₀.₅ from interface 1, the (001) interface of Si₀.₅Ge₀.₅ under Si (started beside Ge111)", "HSE06": 1.83, "HISS": 1.92, "r²SCAN": 1.72}, {"member": "1.4 Å into the Si from interface 1, the (001) interface of Si₀.₅Ge₀.₅ under Si (started beside Si123)", "HSE06": 1.82, "HISS": 1.9, "r²SCAN": 1.71}, {"member": "4.1 Å into the Si from interface 1, the (001) interface of Si₀.₅Ge₀.₅ under Si (started beside Si143)", "HSE06": 1.78, "HISS": 1.86, "r²SCAN": 1.67}, {"member": "6.8 Å into the Si from interface 1, the (001) interface of Si₀.₅Ge₀.₅ under Si (started beside Si178)", "HSE06": 1.79, "HISS": 1.87, "r²SCAN": 1.68}], "agreement": {"margin": 0.05, "all methods": {"on_each_member's_sign": {"agree": 6, "disagree": 0}, "on_each_pair's_order": {"agree": 5, "disagree": 0, "too_close_to_tell": 10}}, "HISS against HSE06": {"on_each_member's_sign": {"agree": 6, "disagree": 0}, "on_each_pair's_order": {"agree": 5, "disagree": 0, "too_close_to_tell": 10}, "mean_difference": 0.0933, "mean_absolute_difference_as_percent_of_the_mean_size": 5.1, "mean_absolute_difference_in_changes_between_members_as_percent_of_their_mean_size": null}, "r²SCAN against HSE06": {"on_each_member's_sign": {"agree": 6, "disagree": 0}, "on_each_pair's_order": {"agree": 5, "disagree": 0, "too_close_to_tell": 10}, "mean_difference": -0.105, "mean_absolute_difference_as_percent_of_the_mean_size": 5.8, "mean_absolute_difference_in_changes_between_members_as_percent_of_their_mean_size": null}}}, {"quantity": "the level 0/−1, in eV over the valence edge of Si₀.₅Ge₀.₅", "methods_and_checks": ["Plane-wave PAW DFT, with waves that fade out about a cutoff of 510 eV and end at 561, the one k-point (¼, ¼, ¼) and 0.01 eV of Gaussian smearing. The meta-GGA r²SCAN and the screened hybrid HSE06 each relaxed all the atoms, at a fixed lattice. Each cell is a periodic stack of 200 to 350 atoms or so, and a charge's images are corrected for in a model of layered dielectrics. Each charge has the lowest form that a search found near that site with the charge kept at the defect. Where a level lies outside the stack's gap, one of its charges is only metastable, and may lie several eV over a form that gives its carrier to the bands. A layer's band edges are calculated apart, in the same functional on a k-mesh, and lined up by the potential at its inner atoms. They are the bulk material's, and lack a thin layer's confinement, though a monolayer's are those of the lone sheet. A crystal's have r²SCAN's shift from spin–orbit coupling, which nothing else has, and a glass's lie in the tails of its bands. Against 10 measured levels of dangling bonds at Si and SiC under SiO₂, HSE06 was 0.58 eV off on average (28% of the gap). That failed our check, as it did no better between like cases than predicting no change. On Si its +1/0 levels were on average 0.31 eV too low (28%), and its 0/−1 levels 0.13 eV too high (12%). On SiC those of a C adatom over a second-layer C, which may not be the measured centre, were 2.01 eV too high (62%). Against 46 measured levels of main-group defects in bulk crystals, placed in the middle of such stacks' channels, HSE06 gave a value for 43, and was 0.13 eV off on average (7% of the gap). That missed our marks, but beat predicting no change between like cases. Against 24 measured levels of transition metals placed likewise, HSE06 was 0.18 eV off on average (13% of the gap). That passed our check. Against 7 measured valence offsets of heterojunctions, HSE06 was 0.12 eV off on average (23% of their size). That missed our marks, but beat predicting no change between like cases. HSE06's isotropic hyperfine couplings were a median of 22% from 9 measured ones. That missed our marks, but beat predicting no change between like cases."], "members": [{"member": "in charge 0, 8.1 Å into the Si₀.₅Ge₀.₅ from interface 1, the (001) interface of Si₀.₅Ge₀.₅ under Si; in charge −1, 7.9 Å into the Si₀.₅Ge₀.₅ from interface 1, the (001) interface of Si₀.₅Ge₀.₅ under Si (started beside Ge64)", "note": "In HSE06 these two charges are never the lowest together. In charge 0 the atoms ended in different forms in HSE06 and r²SCAN, so part of their difference is one of structure.", "HSE06": -0.04, "HISS": 0.11, "TASK": -0.16, "r²SCAN": -0.19}, {"member": "in charge 0, 4.2 Å into the Si₀.₅Ge₀.₅ from interface 1, the (001) interface of Si₀.₅Ge₀.₅ under Si; in charge −1, 5.1 Å into the Si₀.₅Ge₀.₅ from interface 1, the (001) interface of Si₀.₅Ge₀.₅ under Si (started beside Ge99)", "note": "In HSE06 these two charges are never the lowest together.", "HSE06": 0.05, "HISS": 0.3, "TASK": -0.02, "r²SCAN": -0.07}, {"member": "in charge 0, 1.4 Å into the Si₀.₅Ge₀.₅ from interface 1, the (001) interface of Si₀.₅Ge₀.₅ under Si; in charge −1, 0.9 Å into the Si₀.₅Ge₀.₅ from interface 1, the (001) interface of Si₀.₅Ge₀.₅ under Si (started beside Ge111)", "note": "In HSE06 these two charges are never the lowest together.", "HSE06": -0.06, "HISS": 0.18, "TASK": -0.1, "r²SCAN": -0.16}, {"member": "in charge 0, 1.4 Å into the Si from interface 1, the (001) interface of Si₀.₅Ge₀.₅ under Si; in charge −1, 1.9 Å into the Si from interface 1, the (001) interface of Si₀.₅Ge₀.₅ under Si (started beside Si123)", "note": "In HSE06 these two charges are never the lowest together.", "HSE06": -0.04, "HISS": 0.21, "TASK": -0.09, "r²SCAN": -0.15}, {"member": "in charge 0, 4.1 Å into the Si from interface 1, the (001) interface of Si₀.₅Ge₀.₅ under Si; in charge −1, 3.6 Å into the Si from interface 1, the (001) interface of Si₀.₅Ge₀.₅ under Si (started beside Si143)", "note": "In HSE06 these two charges are never the lowest together.", "HSE06": 0.13, "HISS": 0.38, "TASK": 0.09, "r²SCAN": 0.02}, {"member": "in charge 0, 6.8 Å into the Si from interface 1, the (001) interface of Si₀.₅Ge₀.₅ under Si; in charge −1, 7.3 Å into the Si from interface 1, the (001) interface of Si₀.₅Ge₀.₅ under Si (started beside Si178)", "note": "In HSE06 these two charges are never the lowest together.", "HSE06": 0.12, "HISS": 0.37, "TASK": 0.09, "r²SCAN": 0.01}], "agreement": {"margin": 0.05, "HISS against HSE06": {"on_each_member's_sign": {"agree": 2, "disagree": 1, "too_close_to_tell": 3}, "on_each_pair's_order": {"agree": 11, "disagree": 0, "too_close_to_tell": 4}, "mean_difference": 0.232, "mean_absolute_difference_as_percent_of_the_mean_size": 315.9, "mean_absolute_difference_in_changes_between_members_as_percent_of_their_mean_size": 34.9}, "TASK against HSE06": {"on_each_member's_sign": {"agree": 3, "disagree": 0, "too_close_to_tell": 3}, "on_each_pair's_order": {"agree": 11, "disagree": 0, "too_close_to_tell": 4}, "mean_difference": -0.0583, "mean_absolute_difference_as_percent_of_the_mean_size": 79.5, "mean_absolute_difference_in_changes_between_members_as_percent_of_their_mean_size": 36.2}, "r²SCAN against HSE06": {"on_each_member's_sign": {"agree": 1, "disagree": 0, "too_close_to_tell": 5}, "on_each_pair's_order": {"agree": 11, "disagree": 0, "too_close_to_tell": 4}, "mean_difference": -0.117, "mean_absolute_difference_as_percent_of_the_mean_size": 159.1, "mean_absolute_difference_in_changes_between_members_as_percent_of_their_mean_size": 18.4}}}, {"quantity": "the formation energy of charge −1, in eV, with atoms exchanged with their elements and the Fermi level at the valence edge of Si₀.₅Ge₀.₅", "methods_and_checks": ["Plane-wave PAW DFT, with waves that fade out about a cutoff of 510 eV and end at 561, the one k-point (¼, ¼, ¼) and 0.01 eV of Gaussian smearing. The meta-GGA r²SCAN and the screened hybrid HSE06 each relaxed all the atoms, at a fixed lattice. Each cell is a periodic stack of 200 to 350 atoms or so, and a charge's images are corrected for in a model of layered dielectrics. Each charge has the lowest form that a search found near that site with the charge kept at the defect. Where a level lies outside the stack's gap, one of its charges is only metastable, and may lie several eV over a form that gives its carrier to the bands. A layer's band edges are calculated apart, in the same functional on a k-mesh, and lined up by the potential at its inner atoms. They are the bulk material's, and lack a thin layer's confinement, though a monolayer's are those of the lone sheet. A crystal's have r²SCAN's shift from spin–orbit coupling, which nothing else has, and a glass's lie in the tails of its bands. Against 10 measured levels of dangling bonds at Si and SiC under SiO₂, HSE06 was 0.58 eV off on average (28% of the gap). That failed our check, as it did no better between like cases than predicting no change. On Si its +1/0 levels were on average 0.31 eV too low (28%), and its 0/−1 levels 0.13 eV too high (12%). On SiC those of a C adatom over a second-layer C, which may not be the measured centre, were 2.01 eV too high (62%). Against 46 measured levels of main-group defects in bulk crystals, placed in the middle of such stacks' channels, HSE06 gave a value for 43, and was 0.13 eV off on average (7% of the gap). That missed our marks, but beat predicting no change between like cases. Against 24 measured levels of transition metals placed likewise, HSE06 was 0.18 eV off on average (13% of the gap). That passed our check. Against 7 measured valence offsets of heterojunctions, HSE06 was 0.12 eV off on average (23% of their size). That missed our marks, but beat predicting no change between like cases. HSE06's isotropic hyperfine couplings were a median of 22% from 9 measured ones. That missed our marks, but beat predicting no change between like cases."], "members": [{"member": "7.9 Å into the Si₀.₅Ge₀.₅ from interface 1, the (001) interface of Si₀.₅Ge₀.₅ under Si (started beside Ge64)", "note": "In charge 0 the atoms ended in different forms in HSE06 and r²SCAN, so part of their difference is one of structure.", "HSE06": 1.84, "HISS": 2.16, "r²SCAN": 1.62}, {"member": "5.1 Å into the Si₀.₅Ge₀.₅ from interface 1, the (001) interface of Si₀.₅Ge₀.₅ under Si (started beside Ge99)", "HSE06": 1.84, "HISS": 2.16, "r²SCAN": 1.61}, {"member": "0.9 Å into the Si₀.₅Ge₀.₅ from interface 1, the (001) interface of Si₀.₅Ge₀.₅ under Si (started beside Ge111)", "HSE06": 1.77, "HISS": 2.09, "r²SCAN": 1.56}, {"member": "1.9 Å into the Si from interface 1, the (001) interface of Si₀.₅Ge₀.₅ under Si (started beside Si123)", "HSE06": 1.78, "HISS": 2.1, "r²SCAN": 1.56}, {"member": "3.6 Å into the Si from interface 1, the (001) interface of Si₀.₅Ge₀.₅ under Si (started beside Si143)", "HSE06": 1.91, "HISS": 2.24, "r²SCAN": 1.69}, {"member": "7.3 Å into the Si from interface 1, the (001) interface of Si₀.₅Ge₀.₅ under Si (started beside Si178)", "HSE06": 1.91, "HISS": 2.24, "r²SCAN": 1.69}], "agreement": {"margin": 0.05, "all methods": {"on_each_member's_sign": {"agree": 6, "disagree": 0}, "on_each_pair's_order": {"agree": 10, "disagree": 0, "too_close_to_tell": 5}}, "HISS against HSE06": {"on_each_member's_sign": {"agree": 6, "disagree": 0}, "on_each_pair's_order": {"agree": 12, "disagree": 0, "too_close_to_tell": 3}, "mean_difference": 0.323, "mean_absolute_difference_as_percent_of_the_mean_size": 17.6, "mean_absolute_difference_in_changes_between_members_as_percent_of_their_mean_size": 7.3}, "r²SCAN against HSE06": {"on_each_member's_sign": {"agree": 6, "disagree": 0}, "on_each_pair's_order": {"agree": 10, "disagree": 0, "too_close_to_tell": 5}, "mean_difference": -0.22, "mean_absolute_difference_as_percent_of_the_mean_size": 11.9, "mean_absolute_difference_in_changes_between_members_as_percent_of_their_mean_size": 9.2}}}]}